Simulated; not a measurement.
{"formula": "Ag2Al2TeS3", "space_group": "C2", "property": "lattice thermal conductivity", "of": {"temperature_K": 300}, "method": {"name": "the phonons' Boltzmann equation with three-phonon, four-phonon and isotope scattering, and wave-like tunnelling between branches, on forces from r²SCAN", "program": "The DFT code, phono3py 4.13 and FourPhonon 1.3, with our own scripts for the force constants", "known_error": "In our test of r²SCAN near 300 K on 7 crystals with such strongly damped phonons, it was typically a factor of 1.4 from the measured value, and mostly too low."}, "notes": ["Te and S are ordered here on sites with like surroundings, over which a real sample may mix them at random. The conductivity is the ordered model's. Scattering by disorder is left out, so the disordered alloy's may be several times lower, above all where it mixes unlike masses.", "The conductivity is a mean over directions, for the perfect lattice as it is at 0 K, whether or not that survives to this temperature.", "The force constants were fitted to the forces in 178 randomly displaced supercells, with Born charges found by perturbation theory with r²SCAN.", "The strongest bonds set the cubic forces' share, which says little of a loosely held atom.", "The carriers' medians are weighted by the heat that each mode carries, and that of the free path needn't be the product of the other two. These medians follow whichever modes still carry the heat, so more scattering can raise them.", "Branches are counted from the lowest at each wavevector.", "The phonons' mesh has 1,430 wavevectors, and a listed mode's share of the heat is that of all its equivalent wavevectors together. The modes nearest Γ also stand for the longer waves that the mesh misses, so their shares, and those of the lowest frequencies, depend on the mesh. The four-phonon rates are sampled at random, so the lifetime and share of a mode that is scattered mostly that way can be far off.", "Tunnelling between branches is in the conductivity, and is left out of the shares of the heat and of the medians.", "The grains' walls are taken to scatter every phonon. The values by axis within one grain have the bulk crystal's tunnelling.", "Wavevectors q are in the reciprocal axes of the conventional cell.", "The values leave out spin–orbit coupling.", "The remaining notes are on the crystal's structure and ground state.", "r²SCAN puts Cu's and Ag's filled d levels too high, so such a compound's gap is typically 0.6 to 1.1 eV too narrow, and can close."], "caution": "Some of these results are doubtful; see the notes after them.", "structure": {"cell": {"a": 12.043, "b": 5.796, "c": 6.028, "beta": 117.45}, "sites": [["Ag", "4c", 0.1412, 0, 0.8708], ["Al", "4c", 0.1313, 0.544, 0.3967], ["Te", "2a", 0, 0.3008, 0], ["S", "2b", 0, 0.7446, 0.5], ["S", "4c", 0.2496, 0.2874, 0.6989]], "relaxed_in": "r²SCAN", "starting_structure": "a calculated one from the Open Quantum Materials Database"}, "values": {"conductivity_W_per_m_K": 0.76, "conductivity_by_axis_W_per_m_K": {"a": 0.8, "b": 0.73, "c": 0.81}, "principal_conductivities_W_per_m_K": [0.73, 0.73, 0.83], "isotopically_pure_conductivity_W_per_m_K": 0.77, "conductivity_in_100_nm_grains_W_per_m_K": 0.63, "conductivity_by_axis_within_one_100_nm_grain_W_per_m_K": {"a": 0.69, "b": 0.59, "c": 0.64}, "frequency_below_which_heat_is_carried_in_100_nm_grains_cm-1": {"50%": 38, "90%": 368}, "percent_of_heat_by_the_lowest_three_branches_in_100_nm_grains": 53, "lattice_thermal_diffusivity_mm2_per_s": 0.48, "isochoric_heat_capacity_MJ_per_m3_K": 1.6, "heat_carriers": {"median_free_path_nm": 8.5, "median_speed_km_per_s": 1.6, "median_lifetime_ps": 5.8, "percent_of_heat_capacity_that_carries_half_the_heat": 0.92}, "frequency_below_which_heat_is_carried_cm-1": {"50%": 30, "90%": 287}, "percent_of_heat_by_frequency_cm-1": {"0 to 50": 69, "50 to 100": 9, "100 to 150": 6, "150 to 200": 3, "200 to 250": 1, "250 to 300": 1, "300 to 350": 0, "350 to 400": 5, "over 400": 4}, "percent_of_heat_by_branch": {"1": 29, "2": 23, "3": 10, "4": 5, "5": 5, "6": 3, "7 to 24": 25}, "modes_that_carry_the_most_heat": [{"branch": 1, "at": "q = (0, 0, 1/11)", "equivalent_wavevectors": 2, "frequency_cm-1": 11, "speed_km_per_s": 2.4, "lifetime_ps": 78, "percent_of_heat": 4.1}, {"branch": 1, "at": "q = (0, 1/13, 0)", "equivalent_wavevectors": 2, "frequency_cm-1": 4, "speed_km_per_s": 3.0, "lifetime_ps": 46, "percent_of_heat": 3.1}, {"branch": 3, "at": "q = (0, 1/13, 0)", "equivalent_wavevectors": 2, "frequency_cm-1": 18, "speed_km_per_s": 4.0, "lifetime_ps": 20, "percent_of_heat": 2.3}, {"branch": 1, "at": "q = (1/5, 1/13, 0)", "equivalent_wavevectors": 4, "frequency_cm-1": 12, "speed_km_per_s": 1.7, "lifetime_ps": 49, "percent_of_heat": 2.3}, {"branch": 2, "at": "q = (0, 1/13, 0)", "equivalent_wavevectors": 2, "frequency_cm-1": 13, "speed_km_per_s": 2.1, "lifetime_ps": 69, "percent_of_heat": 2.3}, {"branch": 2, "at": "q = (0, 1/13, 1/11)", "equivalent_wavevectors": 4, "frequency_cm-1": 15, "speed_km_per_s": 2.2, "lifetime_ps": 29, "percent_of_heat": 2.2}, {"branch": 2, "at": "q = (1/5, 0, −1/11)", "equivalent_wavevectors": 2, "frequency_cm-1": 16, "speed_km_per_s": 2.4, "lifetime_ps": 33, "percent_of_heat": 1.9}, {"branch": 1, "at": "q = (1/5, 0, −1/11)", "equivalent_wavevectors": 2, "frequency_cm-1": 10, "speed_km_per_s": 1.8, "lifetime_ps": 56, "percent_of_heat": 1.9}], "heat_capacity_weighted_anharmonic_linewidth_percent_of_frequency": 4.7, "cubic_forces_at_classical_thermal_displacements_percent_of_harmonic": 21, "four_phonon_percent_of_heat_carrying_phonons_scattering": 24, "tunnelling_percent_of_conductivity": 18}, "ground_state": {"method": "r²SCAN", "program": "dft", "energy_above_hull_meV_per_atom": 49, "magnetic_order": "none"}, "notes_on_the_results": {"notes": ["The direction of the lowest principal value lies along b.", "The conductivity would be 31% higher without four-phonon scattering, and 1% lower in the relaxation-time approximation.", "Our own correction for the longest sound waves, which phono3py's mesh samples poorly, gives 10% of the conductivity.", "Tunnelling isn't calculated again for the mean values without four-phonon scattering, with one isotope of each element and in grains, but is held at 0.14 W/(m K).", "By the fitted force constants, the lowest optical mode at Γ is 29 cm⁻¹, with 78% of its kinetic energy on Ag and 11% on Te; and the lowest mode of the waves that double the cell, at q = (1, 0, 1/2), is 24 cm⁻¹, with 59% of its kinetic energy on Ag and 30% on Te. Under 40 cm⁻¹ the fit can be off by tens of cm⁻¹, and can hide a weak instability.", "At 300 K its phonons are strongly damped. Heat then also shifts their frequencies, which is left out, and can change the value by a third or more.", "A separate calculation of its harmonic spectrum, by frozen waves, found no imaginary mode at its own wavevectors."]}, "run_times": {"this_property": ["Drawing of randomly displaced supercells: 1 s on 4 vCPUs (AMD EPYC).", "r²SCAN single point, 96 runs: from 8 s (40 atoms, 2×2×2 k-mesh) to 17 s (40 atoms, 16 k-points) on 16 vCPUs (AMD EPYC), summing to 18 min.", "r²SCAN single point, 86 runs: from 13 s (24 atoms, 12 k-points) to 39 s (32 atoms, 9 k-points) on 4 vCPUs (AMD EPYC), summing to 35 min.", "r²SCAN DFPT permittivity and Born charges with their ground state (8 atoms, 96 k-points, further k-points of its own for the field's response): 26 s on 16 vCPUs (AMD EPYC).", "phono3py and FourPhonon, phonon Boltzmann transport with three-phonon scattering and randomly sampled four-phonon processes, after a fit of force constants to given forces (8 atoms, 1,430 three-phonon q-points): 4.9 min on 16 vCPUs (AMD EPYC).", "Together these used 8.4 vCPU-hours."]}}